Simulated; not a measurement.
{"formula": "Mg2MnO2(BO3)", "space_group": "Pbam", "property": "electric field gradients and quadrupole couplings", "method": {"name": "r²SCAN+U (U = 1.7 eV on Mn)", "program": "dft", "known_error": "In our tests on 74 crystals, none a known magnet or with a U, 83 quadrupole couplings lay typically 10% from the measured ones, but small ones can be far off, and in four salts with nearly degenerate d orbitals Fe's Mössbauer splittings were mostly 1.6 to 3 times too large."}, "notes": ["The gradients are for atoms at rest. Vzz is the tensor's principal value of largest size. A coupling is the size of eQVzz/h, for the isotope's tabulated quadrupole moment Q (Stone, IAEA, INDC(NDS)-0833, 2021). A site's number counts its element's sites in the structure's order.", "The gradients are those of the magnetic state, whose order, uneven filling of the orbitals or slight distortion can give a site a gradient or an asymmetry that the structure's symmetry forbids. Where it makes a site's atoms differ, the largest is given. An NQR line leaves out the hyperfine field of that order, which would split it.", "The remaining notes are on the crystal's structure and ground state.", "In our tests on oxides, the gap in r²SCAN with a U missed measured ones by 0.5 eV on average, and was about as often too wide as too narrow.", "r²SCAN+U can choose the wrong magnetic order, or give one to a crystal that really has none."], "caution": "Some of these results are doubtful; see the notes after them.", "values": {"sites": {"Mg1": {"Vzz_1e21_V_per_m2": -0.25, "asymmetry": 0.03, "isotope": "25Mg", "quadrupole_coupling_size_MHz": 1.2, "highest_NQR_line_MHz": 0.359}, "Mg2": {"Vzz_1e21_V_per_m2": 0.55, "asymmetry": 0.24, "isotope": "25Mg", "quadrupole_coupling_size_MHz": 2.64, "highest_NQR_line_MHz": 0.783}, "Mg3": {"Vzz_1e21_V_per_m2": -0.73, "asymmetry": 0.51, "isotope": "25Mg", "quadrupole_coupling_size_MHz": 3.51, "highest_NQR_line_MHz": 1.01}, "Mn": {"Vzz_1e21_V_per_m2": 5.44, "asymmetry": 0.93, "isotope": "55Mn", "quadrupole_coupling_size_MHz": 43.4, "highest_NQR_line_MHz": 11.6}, "B": {"Vzz_1e21_V_per_m2": 2.78, "asymmetry": 0.03, "Vzz_axis": "along c", "isotope": "11B", "quadrupole_coupling_size_MHz": 2.73, "highest_NQR_line_MHz": 1.37}, "O1": {"Vzz_1e21_V_per_m2": 4.62, "asymmetry": 0.91, "isotope": "17O", "quadrupole_coupling_size_MHz": 2.86, "highest_NQR_line_MHz": 0.767}, "O2": {"Vzz_1e21_V_per_m2": -5.6, "asymmetry": 0.51, "isotope": "17O", "quadrupole_coupling_size_MHz": 3.46, "highest_NQR_line_MHz": 0.994}, "O3": {"Vzz_1e21_V_per_m2": 6.22, "asymmetry": 0.65, "isotope": "17O", "quadrupole_coupling_size_MHz": 3.85, "highest_NQR_line_MHz": 1.08}, "O4": {"Vzz_1e21_V_per_m2": 6.11, "asymmetry": 0.62, "isotope": "17O", "quadrupole_coupling_size_MHz": 3.78, "highest_NQR_line_MHz": 1.07}, "O5": {"Vzz_1e21_V_per_m2": 6.23, "asymmetry": 0.7, "isotope": "17O", "quadrupole_coupling_size_MHz": 3.86, "highest_NQR_line_MHz": 1.07}}}, "structure": {"cell": {"a": 9.148, "b": 12.634, "c": 2.953}, "sites": [["Mg", "2a", 0, 0, 0], ["Mg", "2d", 0, 0.5, 0.5], ["Mg", "4g", 0.006, 0.2798, 0], ["Mn", "4h", 0.2424, 0.115, 0.5], ["B", "4h", 0.2198, 0.8598, 0.5], ["O", "4g", 0.1136, 0.1422, 0], ["O", "4g", 0.1184, 0.5787, 0], ["O", "4h", 0.1286, 0.3579, 0.5], ["O", "4h", 0.1411, 0.7662, 0.5], ["O", "4h", 0.1442, 0.954, 0.5]], "relaxed_in": "r²SCAN+U (U = 1.7 eV on Mn)", "starting_structure": "a guess, made by putting other elements into another crystal's structure, and relaxing or resizing it with learned potentials"}, "ground_state": {"method": "r²SCAN+U", "program": "dft", "energy_above_hull_meV_per_atom": 0, "magnetic_order": "antiferromagnetic"}, "notes_on_the_results": {"notes": ["By Löwdin's projections, B's p orbital along the axis of Vzz holds 0.53 electrons, and the two across it 0.64 each on average. These counts move charge from anions to cations, so they compare only between sites with like neighbours, and to about 0.03 electron. In our tests an imbalance of under 0.2 electron followed the gradient poorly.", "Where the asymmetry is near 1, Vzz's sign and axis say little.", "The remaining notes are on the crystal's structure and ground state.", "The electrons with a U may settle in several states, and this is the lowest that a search found in this cell."]}, "run_times": {"this_property": ["r²SCAN+U single point with electric field gradients (72 atoms, 60 k-points, spin-polarised): 70 s on 16 vCPUs (AMD EPYC).", "r²SCAN+U single point (72 atoms, 60 k-points, spin-polarised): 2.2 min on 16 vCPUs (AMD EPYC).", "Together these used 54 vCPU-minutes."]}}